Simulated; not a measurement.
{"formula": "ScIrIn5", "space_group": "P4/mmm", "property": "relaxed structure and formation energy", "method": {"name": "r²SCAN", "program": "dft", "known_error": "On alloys and other crystals with few anions or none in our tests, it missed measured formation enthalpies by 0.05 eV per atom and volumes by 1.5% on average. Its competing phases and elements may have used one too. Put on one zero, their energies agreed within 0.13 meV per atom in nine of ten, but about one magnetic run in fifty ended in another state."}, "notes": ["A learned potential took the relaxation's first steps, and DFT finished it. No distortion of lower symmetry was looked for, except any that an order of spins or orbitals brings, so the crystal may be unstable against one.", "The values with spin–orbit coupling rest on a further run, with no atom moved. All the others leave it out.", "The hull is built from a list of measured and predicted phases of these elements, in the same method. Most of those were relaxed by a learned potential and then loosely by DFT, which in a few left the potential's cell as it was.", "In our tests the cohesive energies of 22 transition metals missed by 0.4 eV per atom on average, and a compound carries its elements' errors in proportion.", "The states at the Fermi level are averaged over about 0.1 eV.", "A label such as In1 counts that element's sites, in the structure's order.", "The formation energy is relative to hcp Sc (ferromagnetic in r²SCAN, unlike the real metal; the moments lower that metal by about 40 meV per Sc atom), fcc Ir and tetragonal In.", "Our list of phases has no other structure of this formula, so none was compared."], "structure": {"cell": {"a": 4.589, "c": 7.289}, "sites": [["Sc", "1a", 0, 0, 0], ["Ir", "1b", 0, 0, 0.5], ["In", "1c", 0.5, 0.5, 0], ["In", "4i", 0, 0.5, 0.2945]], "relaxed_in": "r²SCAN", "before_relaxation": {"source": "a calculated one from the Alexandria database", "space_group": "P4/mmm", "cell": {"a": 4.631, "c": 7.334}, "sites": [["Sc", "1a", 0, 0, 0], ["Ir", "1b", 0, 0, 0.5], ["In", "1c", 0.5, 0.5, 0], ["In", "4i", 0, 0.5, 0.2936]]}}, "values": {"formation_energy_eV_per_atom": -0.392, "energy_above_hull_meV_per_atom": 0, "cohesive_energy_eV_per_atom": 3.7, "band_gap_eV": 0.0, "states_at_fermi_level_per_eV_per_atom": 0.32, "unenhanced_sommerfeld_coefficient_mJ_per_K2_per_mol_of_atoms": 0.76, "density_g_per_cm3": 8.78, "volume_Å3_per_atom": 21.92, "magnetic_order": "none", "formation_energy_with_spin_orbit_eV_per_atom": -0.391, "band_gap_with_spin_orbit_eV": 0.0, "states_at_fermi_level_with_spin_orbit_per_eV_per_atom": 0.33, "dimensions_of_bonding": 3, "is_polar": false, "nearest_neighbours_Å": {"Ir–In": 2.74, "In–In": 3.0, "Sc–In": 3.14}, "neighbours": {"Sc": "12 In (8 at 3.14 and 4 at 3.24 Å)", "Ir": "8 In at 2.74 Å [cube]", "In1": "8 In at 3.14 Å and 4 Sc at 3.24 Å [cuboctahedron]", "In2": "2 Ir at 2.74 Å, 7 In (1 at 3.00, 2 at 3.14 and 4 at 3.24 Å) and 2 Sc at 3.14 Å"}, "shortest_distances_of_other_pairs_Å": {"Sc–Ir": 3.64}, "lowest_mixture_of_other_formulas": [{"formula": "Sc2IrIn8", "space_group": "P4/mmm", "share_of_atoms": 0.662, "formation_energy_eV_per_atom": -0.395, "structure_is_from": "Alexandria"}, {"formula": "IrIn3", "space_group": "Pnma", "share_of_atoms": 0.271, "formation_energy_eV_per_atom": -0.269, "structure_is_from": "the Materials Project"}, {"formula": "Sc3Ir2In4", "space_group": "P-6", "share_of_atoms": 0.068, "formation_energy_eV_per_atom": -0.7, "structure_is_from": "our own calculations"}], "energy_above_that_mixture_meV_per_atom": -11}, "notes_on_the_results": {"notes": ["The relaxed crystal is itself among the listed phases, one from Alexandria.", "No lower state came from starting with parallel or opposed spins."]}, "run_times": {"relaxation_and_ground_state": ["The learned potential PET-MAD, first guess at the structure, which DFT may not use (7 atoms): 12 s on 4 vCPUs (Intel Xeon).", "r²SCAN single point, 10 runs: from 5 s (7 atoms, 75 k-points, spin-polarised) to 31 s (14 atoms, 108 k-points, spin-polarised, light settings) on 4 vCPUs (AMD EPYC), summing to 2.8 min.", "r²SCAN relaxation (7 atoms, 256 k-points, 4 steps): 12 s on 4 vCPUs (AMD EPYC).", "r²SCAN single point with band energies (7 atoms, 294 k-points, bands at 157 k-points): 19 s on 4 vCPUs (AMD EPYC).", "r²SCAN single point with density of states (7 atoms, 128 k-points, 1,024-point k-mesh for the density of states): 14 s on 4 vCPUs (AMD EPYC).", "r²SCAN+SOC single point with density of states (7 atoms, 128 k-points, 1,024-point k-mesh for the density of states): 15 s on 16 vCPUs (AMD EPYC).", "Together these used 19 vCPU-minutes."]}}